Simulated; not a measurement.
{"formula": "SrFe2OSe2", "space_group": "Pmmn", "property": "band gap and magnetic moments under pressure", "method": {"name": "r²SCAN, from cells of slightly less and more volume with the shape and atoms relaxed, at 0 K", "program": "dft", "known_error": "In our tests of r²SCAN on nine mostly stiff crystals without moments, the gap's dE/d ln V was on average 1.0 eV from the measured one and its dE/dP 7 meV per GPa, though a soft crystal's error per GPa can be many times that, and those tests say nothing of a magnet's slopes."}, "notes": ["The remaining notes are on the crystal's structure and ground state.", "r²SCAN can choose the wrong magnetic order, or give one to a crystal that really has none.", "r²SCAN puts the magnetic metals Cr, Fe and Co too low in energy beside many of their compounds, so this crystal's energy above the hull may be too high."], "caution": "The crystal's structure or ground state is in some doubt; see the notes after the results.", "values": {"gap_slope_with_pressure_meV_per_GPa": -32.8, "gap_slope_with_log_volume_eV": 1.71, "least_direct_gap_slope_with_log_volume_eV": 1.32, "log_moment_slope_with_log_volume": 0.19, "hydrostatic_bulk_modulus_GPa": 52.0}, "structure": {"origin_choice": 2, "cell": {"a": 3.979, "b": 9.507, "c": 6.578}, "sites": [["Sr", "2a", 0.25, 0.25, 0.0215], ["Fe", "4e", 0.25, 0.5758, 0.6115], ["O", "2b", 0.25, 0.75, 0.7452], ["Se", "4e", 0.25, 0.5511, 0.2453]], "relaxed_in": "r²SCAN", "starting_structure": "a calculated one from the Materials Project"}, "ground_state": {"method": "r²SCAN", "program": "dft", "energy_above_hull_meV_per_atom": 29, "band_gap_eV": 0.6, "magnetic_order": "antiferromagnetic"}, "notes_on_the_results": {"notes": ["With 2% less and more volume (steps of 0.02 in ln V), and the shape and atoms relaxed, in the same magnetic order, the pressure changes by +1.10 and −0.98 GPa, which is a bulk modulus of 52.0 GPa. Each 1% of volume changes a by 0.32%, b by 0.33% and c by 0.36%.", "The r²SCAN gap changes by −34 meV when squeezed and by +34 meV when stretched, so dE/d ln V is 1.71 eV and dE/dP is −32.8 meV per GPa.", "The least direct gap changes by −26 meV when squeezed and by +27 meV when stretched, so its dE/d ln V is 1.32 eV and its dE/dP is −25.3 meV per GPa.", "The integral of the spin density's size, which is 1.20 μB per atom, changes by −0.40% when squeezed and by +0.36% when stretched, so d ln m/d ln V is 0.19.", "The remaining notes are on the crystal's structure and ground state.", "In its magnetic order, a distortion strains the crystal by up to 1.5% and shifts atoms by up to 0.08 Å, which is averaged out in the structure that is given.", "Without a U, the gap in r²SCAN of a compound with moments on an open d shell can be several times too narrow."]}, "run_times": {"this_property": ["r²SCAN relaxation in a fixed cell, 7 runs (24 atoms, 80 k-points, spin-polarised): from 33 s (1 step) to 86 s (5 steps) on 16 vCPUs (AMD EPYC), summing to 7.0 min.", "r²SCAN single point with band energies, 3 runs (24 atoms, 80 k-points, bands at 31 k-points, spin-polarised): 37 to 41 s each on 16 vCPUs (AMD EPYC), summing to 1.9 min.", "Together these used 2.4 vCPU-hours."]}}